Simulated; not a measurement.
{"formula": "CsF", "space_group": "Fm-3m", "property": "an insulator's optical gap, which is its quasiparticle gap less the exciton's binding", "method": {"name": "G₀W₀ with the Bethe–Salpeter equation, starting from the crystal as relaxed in r²SCAN", "program": "dft", "as_run": ["Optical gap by G₀W₀ and the Bethe–Salpeter equation, in the DFT code, from r²SCAN's states on its structure from r²SCAN. Spin–orbit coupling, phonons and the ions' screening are left out."], "by_quantity": ["optical gap: G₀W₀ and the Bethe–Salpeter equation, for the lowest exciton, which may be dark or indirect; estimated for the indirect exciton, with the direct one at 8.29 eV"], "in_general": "The lowest singlet exciton's binding energy is taken off G₀W₀'s gap from r²SCAN, which copper can make 1 eV too low. Spin–orbit coupling, phonons and the ions' screening are left out. The result missed 45 measured optical gaps above 3 eV by 0.4 eV on average, against HSE06's 0.8. It was 0.3 eV too high in d⁰ and f⁰ oxides under 5 eV, probably partly because our basis is incomplete, and averaged 0.3 too low above 5 eV. The DFT code calculates the quasiparticle levels and solves the equation. Our own scripts extrapolate both in k-points and basis, subtract the binding from the gap, and use the Wannier–Mott formula for an exciton that is too wide.", "caveats": ["In our tests on seven fluorides this method lay 0.2 to 1.0 eV under the measured optical gap in six, and 1.4 eV over it in K₂SiF₆.", "No parameter was fitted to measurement, but r²SCAN is G₀W₀'s usual start here because it came nearest to measured gaps in tests, which may have included this crystal."]}, "notes": ["Optical gap by G₀W₀ and the Bethe–Salpeter equation, in the DFT code, from r²SCAN's states on its structure from r²SCAN. Spin–orbit coupling, phonons and the ions' screening are left out.", "In our tests on seven fluorides this method lay 0.2 to 1.0 eV under the measured optical gap in six, and 1.4 eV over it in K₂SiF₆."], "structure": {"cell": {"a": 6.012}, "sites": [["Cs", "4a", 0, 0, 0], ["F", "4b", 0.5, 0.5, 0.5]], "relaxed_in": "r²SCAN", "starting_structure": "a measured one from the Crystallography Open Database"}, "values": {"optical_gap_by_G₀W₀_and_the_Bethe–Salpeter_equation_in_eV": "7.9 (estimated for the indirect exciton, with the direct one at 8.29 eV)", "energy_of_the_lowest_direct_exciton_by_G₀W₀_and_the_Bethe–Salpeter_equation_in_eV": 8.29, "excess_of_the_least_direct_gap_over_the_band_gap_by_G₀W₀_before_the_exciton_in_eV": 0.4, "binding_energy_of_the_exciton_that_the_optical_gap_counts_in_eV": 1.16, "band_gap_by_G₀W₀_before_the_exciton_in_eV": 9.06, "is_found_to_have_a_dark_or_weak_lowest_exciton_with_no_bright_line_within_0.4_eV_(counted_as_no_if_its_brightness_isn't_calculated)": false}, "notes_on_the_results": {"notes": ["Band gap by G₀W₀: 9.06 eV, indirect, from X to Γ. The least direct gap is 9.45 eV, at X.", "On r²SCAN's bands, all moved by one shift, the equation binds the lowest singlet exciton by 1.21 eV below the least direct gap, with an electronic permittivity of 2.12 in the random-phase approximation, after numerical corrections to the 1.20 and 1.19 eV that meshes of 216 and 512 k-points give. On G₀W₀'s own levels, by a run on a coarse mesh, that becomes 1.16 eV.", "The lowest singlet is dark, with an oscillator strength under 0.0001 per nm³. It sets the optical gap all the same, since it can still absorb a little, by itself or with a phonon. The first bright line lies about 129 meV above it.", "Optical gap: 7.90 eV, with a numerical error of about 0.10 eV. That is an estimate of the indirect exciton's energy. Only the direct exciton is calculated, which lies at 8.29 eV, and the indirect one is taken to be bound as strongly. A compact exciton gains less from an indirect gap, so the real edge may lie somewhat higher. Light makes an indirect exciton only with a phonon, so absorption begins weakly."], "on_the_method": {"caveats": ["Optical gap: 7.90 eV, with a numerical error of about 0.10 eV. That is an estimate of the indirect exciton's energy."], "uncertainty_of_the_calculation": {"optical gap": "0.1 eV"}}}, "run_times": {"this_calculation": ["G₀W₀@r²SCAN quasiparticle energies with their ground state, 6 runs (2 atoms): from 3 s (2×2×2 k-mesh, 131 bands, 100 eV screening cutoff) to 5.7 min (2×2×2 k-mesh, 1,821 bands, 600 eV screening cutoff) on 4 vCPUs (Intel Xeon), summing to 7.5 min.", "r²SCAN single point with band energies, 3 runs (2 atoms, 9×9×9 k-mesh): from 1 s (bands at 1 k-point) to 2 s (bands at 53 k-points) on 4 vCPUs (Intel Xeon 6975P-C), summing to 4 s.", "r²SCAN DFPT permittivity and Born charges with their ground state (2 atoms, 6×6×6 k-mesh): 2 s on 4 vCPUs (AMD EPYC 9R45).", "BSE@r²SCAN singlet and triplet excitons with their ground state and RPA screening, 5 runs (2 atoms): from 2 s (108 k-points, 3 valence and 4 conduction bands, 44 empty bands in the screening, 50 eV screening cutoff) to 11 s (8×8×8 k-mesh, 3 valence and 4 conduction bands, 44 empty bands in the screening, 50 eV screening cutoff) on 16 vCPUs, summing to 26 s.", "BSE@G₀W₀@r²SCAN singlet exciton with its quasiparticle energies and ground state (2 atoms, 6×6×6 k-mesh, 3 valence and 4 conduction bands, 123 empty bands in the screening, 100 eV screening cutoff): 20 s on 16 vCPUs (AMD EPYC).", "Together these used 42 vCPU-minutes."]}}